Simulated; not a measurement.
{"formula": "C24H36N2O6", "space_group": "P-1", "property": "electric field gradients and quadrupole couplings", "method": {"name": "r²SCAN+rVV10", "program": "dft", "known_error": "In our tests on 74 crystals, 83 quadrupole couplings of various elements lay typically 10% from the measured ones, and within 25% four times in five, though small ones can be far off."}, "notes": ["The gradients are for atoms at rest. Vzz is the tensor's principal value of largest size. A coupling is the size of eQVzz/h, for the isotope's tabulated quadrupole moment Q (Stone, IAEA, INDC(NDS)-0833, 2021). A site's number counts its element's sites in the structure's order.", "Our tests had no ²H, and no ¹⁴N in a molecule. Where water or a CH₃, NH₃ or NH₄ group turns, a measured coupling is an average, and can be far smaller.", "The remaining notes are on the crystal's structure and ground state.", "In a crystal of molecules, the gap in r²SCAN+rVV10 was typically 35 to 45% narrower than by G₀W₀ in our tests."], "caution": "Some of these results are doubtful; see the notes after them.", "structure": {"cell": {"a": 7.156, "b": 7.995, "c": 9.695, "alpha": 97.84, "beta": 89.23, "gamma": 93.28}, "sites": [["C", "2i", 0.0058, 0.0355, 0.4311], ["C", "2i", 0.1483, 0.0392, 0.6697], ["C", "2i", 0.1335, 0.9616, 0.8037], ["C", "2i", 0.2537, 0.5296, 0.6523], ["C", "2i", 0.3071, 0.5256, 0.789], ["C", "2i", 0.2885, 0.6383, 0.4265], ["C", "2i", 0.2779, 0.7502, 0.1995], ["C", "2i", 0.3513, 0.6343, 0.568], ["C", "2i", 0.3535, 0.7463, 0.3405], ["C", "2i", 0.4617, 0.6248, 0.8435], ["C", "2i", 0.437, 0.2731, 0.2399], ["C", "2i", 0.508, 0.7322, 0.6245], ["H", "2i", -0.0103, 0.324, 0.9758], ["H", "2i", -0.0037, 0.9808, 0.8519], ["H", "2i", 0.0019, 0.8266, 0.5497], ["H", "2i", 0.1397, 0.1767, 0.6916], ["H", "2i", 0.1423, 0.0108, 0.3821], ["H", "2i", 0.1257, 0.417, 0.0906], ["H", "2i", 0.1334, 0.4514, 0.61], ["H", "2i", 0.1499, 0.8259, 0.7845], ["H", "2i", 0.1774, 0.5459, 0.388], ["H", "2i", 0.2273, 0.4462, 0.8533], ["H", "2i", 0.2311, 0.1525, 0.9575], ["H", "2i", 0.2847, 0.0139, 0.621], ["H", "2i", 0.2885, 0.9587, 0.9856], ["H", "2i", 0.314, 0.198, 0.1997], ["H", "2i", 0.408, 0.0565, 0.8666], ["H", "2i", 0.4101, 0.1891, 0.4394], ["H", "2i", 0.4631, 0.8424, 0.3727], ["H", "2i", 0.5036, 0.6223, 0.9501], ["O", "2i", 0.0926, 0.3061, 0.0387], ["O", "2i", 0.1506, 0.6424, 0.1532], ["O", "2i", 0.3452, 0.8683, 0.1348], ["N", "2i", 0.2756, 0.0368, 0.9086]], "relaxed_in": "r²SCAN+rVV10", "starting_structure": "a measured one from the Crystallography Open Database"}, "values": {"sites": {"C1": {"Vzz_1e21_V_per_m2": -0.54, "asymmetry": 0.62}, "C2": {"Vzz_1e21_V_per_m2": -0.47, "asymmetry": 0.91}, "C3": {"Vzz_1e21_V_per_m2": 3.76, "asymmetry": 0.21}, "C4": {"Vzz_1e21_V_per_m2": 2.85, "asymmetry": 0.27}, "C5": {"Vzz_1e21_V_per_m2": 3.26, "asymmetry": 0.03}, "C6": {"Vzz_1e21_V_per_m2": 3.56, "asymmetry": 0.4}, "C7": {"Vzz_1e21_V_per_m2": 3.69, "asymmetry": 0.35}, "C8": {"Vzz_1e21_V_per_m2": 2.73, "asymmetry": 0.31}, "C9": {"Vzz_1e21_V_per_m2": 2.22, "asymmetry": 0.67}, "C10": {"Vzz_1e21_V_per_m2": 3.08, "asymmetry": 0.11}, "C11": {"Vzz_1e21_V_per_m2": 3.2, "asymmetry": 0.04}, "C12": {"Vzz_1e21_V_per_m2": 2.79, "asymmetry": 0.22}, "H1": {"Vzz_1e21_V_per_m2": 2.96, "asymmetry": 0.16, "isotope": "2H", "quadrupole_coupling_size_MHz": 0.205, "highest_NQR_line_MHz": 0.162}, "H2": {"Vzz_1e21_V_per_m2": 2.71, "asymmetry": 0.09, "isotope": "2H", "quadrupole_coupling_size_MHz": 0.187, "highest_NQR_line_MHz": 0.145}, "H3": {"Vzz_1e21_V_per_m2": 2.71, "asymmetry": 0.03, "isotope": "2H", "quadrupole_coupling_size_MHz": 0.187, "highest_NQR_line_MHz": 0.142}, "H4": {"Vzz_1e21_V_per_m2": 2.7, "asymmetry": 0.03, "isotope": "2H", "quadrupole_coupling_size_MHz": 0.186, "highest_NQR_line_MHz": 0.141}, "H5": {"Vzz_1e21_V_per_m2": 2.7, "asymmetry": 0.03, "isotope": "2H", "quadrupole_coupling_size_MHz": 0.187, "highest_NQR_line_MHz": 0.142}, "H6": {"Vzz_1e21_V_per_m2": 3.64, "asymmetry": 0.12, "isotope": "2H", "quadrupole_coupling_size_MHz": 0.252, "highest_NQR_line_MHz": 0.196}, "H7": {"Vzz_1e21_V_per_m2": 2.88, "asymmetry": 0.06, "isotope": "2H", "quadrupole_coupling_size_MHz": 0.199, "highest_NQR_line_MHz": 0.152}, "H8": {"Vzz_1e21_V_per_m2": 2.69, "asymmetry": 0.09, "isotope": "2H", "quadrupole_coupling_size_MHz": 0.186, "highest_NQR_line_MHz": 0.144}, "H9": {"Vzz_1e21_V_per_m2": 2.81, "asymmetry": 0.03, "isotope": "2H", "quadrupole_coupling_size_MHz": 0.194, "highest_NQR_line_MHz": 0.147}, "H10": {"Vzz_1e21_V_per_m2": 2.81, "asymmetry": 0.05, "isotope": "2H", "quadrupole_coupling_size_MHz": 0.194, "highest_NQR_line_MHz": 0.148}, "H11": {"Vzz_1e21_V_per_m2": 2.26, "asymmetry": 0.06, "isotope": "2H", "quadrupole_coupling_size_MHz": 0.156, "highest_NQR_line_MHz": 0.119}, "H12": {"Vzz_1e21_V_per_m2": 2.73, "asymmetry": 0.02, "isotope": "2H", "quadrupole_coupling_size_MHz": 0.189, "highest_NQR_line_MHz": 0.143}, "H13": {"Vzz_1e21_V_per_m2": 2.31, "asymmetry": 0.04, "isotope": "2H", "quadrupole_coupling_size_MHz": 0.16, "highest_NQR_line_MHz": 0.122}, "H14": {"Vzz_1e21_V_per_m2": 2.88, "asymmetry": 0.07, "isotope": "2H", "quadrupole_coupling_size_MHz": 0.199, "highest_NQR_line_MHz": 0.153}, "H15": {"Vzz_1e21_V_per_m2": 2.55, "asymmetry": 0.04, "isotope": "2H", "quadrupole_coupling_size_MHz": 0.176, "highest_NQR_line_MHz": 0.134}, "H16": {"Vzz_1e21_V_per_m2": 2.9, "asymmetry": 0.07, "isotope": "2H", "quadrupole_coupling_size_MHz": 0.2, "highest_NQR_line_MHz": 0.154}, "H17": {"Vzz_1e21_V_per_m2": 2.93, "asymmetry": 0.07, "isotope": "2H", "quadrupole_coupling_size_MHz": 0.202, "highest_NQR_line_MHz": 0.155}, "H18": {"Vzz_1e21_V_per_m2": 2.9, "asymmetry": 0.07, "isotope": "2H", "quadrupole_coupling_size_MHz": 0.201, "highest_NQR_line_MHz": 0.154}, "O1": {"Vzz_1e21_V_per_m2": -13.1, "asymmetry": 0.82, "isotope": "17O", "quadrupole_coupling_size_MHz": 8.13, "highest_NQR_line_MHz": 2.21}, "O2": {"Vzz_1e21_V_per_m2": -12.6, "asymmetry": 0.63, "isotope": "17O", "quadrupole_coupling_size_MHz": 7.79, "highest_NQR_line_MHz": 2.19}, "O3": {"Vzz_1e21_V_per_m2": -12.7, "asymmetry": 0.61, "isotope": "17O", "quadrupole_coupling_size_MHz": 7.86, "highest_NQR_line_MHz": 2.22}, "N": {"Vzz_1e21_V_per_m2": 2.47, "asymmetry": 0.23, "Vzz_axis": "towards a neighbouring C", "isotope": "14N", "quadrupole_coupling_size_MHz": 1.22, "highest_NQR_line_MHz": 0.989}}}, "ground_state": {"method": "r²SCAN+rVV10", "program": "dft", "energy_above_hull_meV_per_atom": 111, "magnetic_order": "none"}, "notes_on_the_results": {"notes": ["By Löwdin's projections, N's p orbital along the axis of Vzz holds 1.27 electrons, and the two across it 1.42 each on average. These counts move charge from anions to cations, so they compare only between sites with like neighbours, and to about 0.03 electron. In our tests an imbalance of under 0.2 electron followed the gradient poorly.", "Where the asymmetry is near 1, Vzz's sign and axis say little.", "The remaining notes are on the crystal's structure and ground state.", "Its volume ends 8% smaller than in the measured structure from which it began. The calculation leaves out thermal and zero-point expansion."]}, "run_times": {"this_property": ["r²SCAN+rVV10 single point with electric field gradients (68 atoms, 72 k-points): 19 s on 16 vCPUs (AMD EPYC).", "r²SCAN+rVV10 single point (68 atoms, 72 k-points): 35 s on 16 vCPUs (AMD EPYC).", "Together these used 14 vCPU-minutes."]}}